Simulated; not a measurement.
{"material": "amorphous SiO₂/largely crystalline HfO₂ with an oxide layer of 50% In and 50% Mo", "family": "dipole layers between amorphous silica and largely crystalline hafnia", "design": {"dopant": "Mo", "codopant": "In", "share": 50}, "added_cations_1e14_per_cm2": {"In": 3.63, "Mo": 3.63}, "method": "Learned potentials made this structure. NEP89 quenched the two films, and PET-MAD relaxed them, and then, with every mass set to 25 u, melted the middle of the stack at 5000 K, held it at 3200 K for 4.5 ps, cooled it to 1400 K in 9 ps and then to 100 K, and relaxed it. r²SCAN at 500 eV (PAW, Γ point, dipole correction) then relaxed it for up to 12 steps, towards 0.12 eV/Å. Atoms tagged 0 stayed where the potentials put them, and those tagged 2 moved as one body. The undoped stacks' and crystalline oxides' values were calculated beforehand in the DFT code, with the same PAW files. A threshold shift is the vacuum step of a blank, which is the same stack with a layer of HfO₂, less this stack's.", "check_against_measurements": "This method missed its check: for six elements, differences between mean shifts were 0.32 V off, where 0.25 was allowed and predicting no change gives 0.44. That supports a large change's direction, and not its size. The other quantities are unchecked. No measured shift was compared for In. No measured shift was compared for Mo.", "limits": "There is no silicon channel, gate metal or fixed charge, and the layer was put at the interface by hand. The potentials have no explicit long-range electrostatics. PET-MAD's energies favour large dipoles more than r²SCAN's do, so it probably exaggerates differences between layers. The slab's free faces can set its gap. The melt's height is fixed by an assumed volume for each oxide, which the added thickness mostly repeats.", "note": "This is one small glass. Its step scatters from glass to glass by 0.6 to 1.2 V, depending on the layer, so only the mean of many is a prediction. A state's shares are as the DFT code divides it among the atoms, and another division would give other shares.", "zero_of_the_shifts": "The blank only adds HfO₂ to HfO₂, which should shift nothing, yet its vacuum step lies 0.26 ± 0.05 V from that of the stack with no layer, for an unknown cause. So the zero of these shifts is unsure by about that much, and those from the blank were mostly more negative than the measured ones. This layer's mean shift is negative from the blank and positive from the stack with no layer, so the calculation doesn't show which way it moves a threshold.", "threshold_shift_of_all_cells_V": {"mean": -0.236, "standard_error": 0.079, "cells": 126, "mean_from_the_stack_with_no_layer": 0.022}, "r2SCAN": {"vacuum_step_hafnia_less_silica_eV": -1.407, "slab_gap_eV": 2.127, "highest_filled_state_shares": {"Si": 0.0, "O": 0.96, "Hf": 0.04, "Mo": 0.0, "In": 0.0}, "lowest_empty_state_shares": {"Si": 0.0, "O": 0.37, "Hf": 0.04, "Mo": 0.59, "In": 0.0}, "threshold_shift_V": -0.898, "largest_force_left_eV_per_angstrom": 0.035, "dopants": {"In": {"effective_coordination_number": 4.91, "oxygen_bond_angstrom": 2.135, "share_of_its_oxygens_on_Si": 0.5, "share_of_its_oxygens_on_Hf": 0.44}, "Mo": {"effective_coordination_number": 4.3, "oxygen_bond_angstrom": 1.798, "share_of_its_oxygens_on_Si": 0.11, "share_of_its_oxygens_on_Hf": 0.67}}, "Si_O_Si_bridges": 41, "oxygens_on_one_Si": 14, "O_O_bonds": 0}, "structure_from_the_learned_potentials": {"cell_angstrom": [10.5, 10.5, 30.0], "elements": "Si O Si Si Si O O Si O O Si O O O O O Si O Si O O O O Si O Si Si O O O O Si O O O Si Si Si O O O Si Si Si Si O Si O O O O O O Si O O Si O O O O O O O O O Si O O Si O O Hf Hf O O O O Hf O Hf O O O O O O O Hf O O O O Hf Hf O O O Hf Hf O O Hf Hf O O O Hf O O O O O O O Hf Hf O Hf O O O O O O O O Hf O Hf O Hf Hf O O Hf O Hf O Hf O Hf Hf O Mo O O O O In O In O O In O O O Mo O Mo O O O In O O O O Mo", "tags": "00010100000110000111010101100011010000111011011010101100001101001110101121222121112211121121222212212221221122112221221111221112121121122122111111111111111111111111111111", "positions_angstrom": [[4.517, 4.554, 6.222], [3.075, 4.313, 6.915], [4.161, 9.939, 6.239], [7.54, 1.956, 11.715], [8.043, 7.101, 6.305], [4.414, 0.537, 10.237], [4.951, 3.144, 5.566], [3.866, 0.668, 8.72], [1.1, 3.578, 8.582], [8.564, 9.489, 8.671], [5.426, 1.963, 6.583], [10.398, 10.012, 10.38], [0.564, 1.404, 12.058], [9.339, 2.092, 8.31], [1.422, 2.11, 6.475], [8.844, 5.83, 5.708], [1.598, 0.598, 7.056], [6.653, 3.024, 10.929], [3.793, 0.226, 11.731], [8.094, 0.794, 10.708], [9.036, 8.365, 6.367], [0.636, 3.889, 12.853], [6.899, 2.22, 7.148], [5.654, 2.7, 17.283], [2.257, 0.732, 8.534], [8.091, 8.473, 12.832], [8.785, 9.916, 10.223], [7.51, 6.721, 7.802], [4.508, 1.939, 7.936], [8.569, 0.456, 6.413], [1.112, 6.542, 12.81], [0.288, 7.762, 13.446], [5.689, 4.797, 7.329], [2.945, 4.966, 13.681], [2.621, 10.382, 6.02], [6.006, 6.187, 8.101], [9.541, 4.578, 6.424], [8.461, 1.982, 6.929], [6.588, 7.963, 13.078], [8.808, 1.054, 15.612], [8.243, 8.777, 11.247], [9.264, 9.726, 7.203], [4.201, 5.915, 13.295], [1.336, 5.115, 13.609], [1.624, 3.633, 7.029], [2.35, 10.089, 11.361], [0.816, 10.362, 11.649], [5.227, 0.574, 5.768], [0.709, 8.066, 15.01], [0.638, 4.596, 6.165], [2.674, 2.908, 16.434], [5.017, 7.252, 7.38], [8.366, 9.716, 13.859], [5.236, 8.608, 13.692], [9.304, 4.631, 8.057], [4.519, 5.859, 5.231], [5.155, 7.275, 5.754], [0.322, 10.137, 7.248], [6.506, 1.436, 12.893], [4.541, 9.516, 12.551], [6.736, 7.377, 5.37], [9.215, 7.376, 13.272], [4.384, 8.617, 5.333], [4.37, 9.854, 7.879], [2.674, 6.289, 9.227], [9.976, 3.443, 10.536], [10.276, 2.823, 12.01], [8.979, 3.137, 5.907], [2.847, 0.29, 17.604], [10.008, 3.449, 8.942], [3.701, 1.594, 12.55], [8.801, 2.543, 12.595], [3.569, 2.948, 23.249], [10.484, 3.92, 19.342], [8.812, 1.537, 22.764], [3.571, 1.576, 24.723], [1.821, 4.066, 22.947], [8.641, 4.386, 15.858], [0.07, 2.951, 23.244], [1.248, 10.24, 19.754], [5.218, 1.446, 20.546], [5.13, 10.098, 19.121], [5.317, 1.537, 22.763], [3.566, 6.836, 24.694], [5.332, 1.538, 16.111], [10.248, 5.233, 20.721], [6.909, 0.241, 20.747], [1.824, 9.322, 22.935], [5.457, 6.559, 20.631], [1.111, 5.022, 17.982], [7.069, 4.396, 24.767], [4.29, 5.556, 19.159], [3.566, 4.394, 24.769], [0.072, 8.206, 23.215], [5.317, 5.544, 24.333], [8.818, 4.063, 22.952], [3.488, 0.255, 20.745], [3.575, 9.632, 24.753], [8.822, 0.281, 24.341], [4.956, 6.557, 17.424], [5.317, 4.064, 22.957], [0.071, 4.396, 24.762], [7.072, 8.202, 23.219], [3.156, 4.195, 18.057], [0.068, 6.836, 24.687], [5.315, 6.791, 22.741], [5.582, 9.549, 14.982], [8.709, 6.47, 20.604], [5.326, 9.32, 22.938], [1.821, 6.796, 22.737], [9.041, 2.534, 19.101], [3.127, 5.893, 16.767], [7.066, 1.578, 24.724], [0.073, 9.633, 24.753], [0.071, 1.577, 24.714], [8.536, 1.547, 20.763], [3.573, 8.203, 23.217], [7.066, 6.836, 24.695], [8.678, 1.107, 17.61], [3.791, 7.975, 20.824], [0.072, 2.451, 21.083], [8.758, 5.164, 18.598], [8.813, 6.792, 22.738], [7.076, 9.633, 24.758], [1.899, 2.981, 19.203], [3.631, 2.72, 21.166], [10.376, 8.236, 20.865], [1.821, 5.544, 24.326], [8.807, 7.923, 19.02], [7.066, 2.95, 23.25], [6.935, 2.675, 21.109], [7.109, 9.245, 19.395], [8.819, 5.544, 24.328], [7.053, 5.438, 20.738], [7.069, 8.0, 21.116], [5.324, 0.282, 24.342], [1.825, 1.539, 22.761], [1.202, 6.516, 16.588], [8.821, 9.321, 22.936], [1.824, 0.282, 24.339], [0.253, 1.839, 17.388], [1.982, 1.609, 20.706], [3.253, 9.213, 19.408], [9.634, 6.858, 16.637], [10.458, 8.962, 19.153], [5.605, 6.069, 9.659], [3.76, 6.661, 11.847], [10.091, 9.76, 17.391], [4.79, 2.388, 18.679], [5.006, 3.091, 12.161], [7.2, 10.146, 17.529], [6.969, 0.719, 14.72], [7.224, 2.513, 17.456], [4.402, 7.272, 14.212], [10.037, 9.883, 15.219], [1.356, 0.595, 15.158], [1.301, 7.984, 18.397], [5.061, 4.198, 16.993], [8.35, 5.671, 16.899], [6.741, 6.428, 16.478], [1.789, 1.397, 16.662], [9.018, 10.44, 19.511], [3.646, 4.068, 10.62], [6.043, 7.472, 18.903], [5.039, 10.128, 16.965], [4.007, 8.355, 17.503], [0.82, 5.299, 15.109], [5.405, 4.912, 13.055], [0.435, 9.29, 12.851], [3.869, 5.756, 10.273]]}, "structure_after_r2SCAN": {"cell_angstrom": [10.5, 10.5, 30.0], "elements": "Si O Si Si Si O O Si O O Si O O O O O Si O Si O O O O Si O Si Si O O O O Si O O O Si Si Si O O O Si Si Si Si O Si O O O O O O Si O O Si O O O O O O O O O Si O O Si O O Hf Hf O O O O Hf O Hf O O O O O O O Hf O O O O Hf Hf O O O Hf Hf O O Hf Hf O O O Hf O O O O O O O Hf Hf O Hf O O O O O O O O Hf O Hf O Hf Hf O O Hf O Hf O Hf O Hf Hf O Mo O O O O In O In O O In O O O Mo O Mo O O O In O O O O Mo", "tags": "00010100000110000111010101100011010000111011011010101100001101001110101121222121112211121121222212212221221122112221221111221112121121122122111111111111111111111111111111", "positions_angstrom": [[4.517, 4.554, 6.222], [3.075, 4.313, 6.915], [4.161, 9.939, 6.239], [7.318, 2.023, 11.622], [8.043, 7.101, 6.305], [4.318, 0.54, 10.263], [4.951, 3.144, 5.566], [3.866, 0.668, 8.72], [1.1, 3.578, 8.582], [8.564, 9.489, 8.671], [5.426, 1.963, 6.583], [10.175, 10.215, 10.455], [0.462, 1.569, 12.132], [9.339, 2.092, 8.31], [1.422, 2.11, 6.475], [8.844, 5.83, 5.708], [1.598, 0.598, 7.056], [6.448, 3.138, 10.887], [3.596, 0.246, 11.711], [7.803, 0.864, 10.577], [9.036, 8.365, 6.367], [0.286, 4.08, 12.906], [6.899, 2.22, 7.148], [4.978, 2.905, 17.168], [2.257, 0.732, 8.534], [7.794, 8.576, 12.801], [8.594, 10.003, 10.209], [7.51, 6.721, 7.802], [4.508, 1.939, 7.936], [8.569, 0.456, 6.413], [0.868, 6.75, 12.878], [0.005, 7.959, 13.484], [5.689, 4.797, 7.329], [2.582, 5.074, 13.767], [2.621, 10.382, 6.02], [6.006, 6.187, 8.101], [9.541, 4.578, 6.424], [8.461, 1.982, 6.929], [6.318, 7.992, 13.082], [8.239, 1.239, 15.566], [7.988, 8.88, 11.22], [9.264, 9.726, 7.203], [3.886, 5.916, 13.328], [0.984, 5.304, 13.673], [1.624, 3.633, 7.029], [2.132, 10.175, 11.331], [0.628, 10.523, 11.699], [5.227, 0.574, 5.768], [0.314, 8.306, 15.067], [0.638, 4.596, 6.165], [2.033, 3.17, 16.394], [5.017, 7.252, 7.38], [7.977, 9.853, 13.801], [4.944, 8.616, 13.676], [9.304, 4.631, 8.057], [4.519, 5.859, 5.231], [5.155, 7.275, 5.754], [0.322, 10.137, 7.248], [6.26, 1.504, 12.787], [4.288, 9.492, 12.496], [6.736, 7.377, 5.37], [8.95, 7.535, 13.267], [4.384, 8.617, 5.333], [4.37, 9.854, 7.879], [2.691, 6.305, 9.14], [9.904, 3.503, 10.524], [10.086, 2.929, 12.03], [8.979, 3.137, 5.907], [2.177, 0.515, 17.562], [10.008, 3.449, 8.942], [3.513, 1.596, 12.555], [8.594, 2.554, 12.5], [2.837, 3.242, 23.178], [9.809, 4.198, 19.309], [8.081, 1.831, 22.693], [2.84, 1.87, 24.652], [1.09, 4.36, 22.876], [8.117, 4.584, 15.849], [-0.661, 3.245, 23.173], [0.508, 10.525, 19.718], [4.504, 1.722, 20.468], [4.45, 10.339, 19.022], [4.586, 1.831, 22.692], [2.835, 7.129, 24.623], [4.678, 1.716, 16.007], [9.554, 5.509, 20.687], [6.197, 0.532, 20.661], [1.092, 9.616, 22.864], [4.772, 6.835, 20.563], [0.492, 5.293, 18.003], [6.338, 4.69, 24.696], [3.688, 5.772, 19.103], [2.834, 4.687, 24.698], [-0.659, 8.5, 23.144], [4.586, 5.838, 24.262], [8.086, 4.357, 22.881], [2.784, 0.52, 20.627], [2.844, 9.926, 24.682], [8.091, 0.575, 24.27], [4.354, 6.761, 17.348], [4.586, 4.358, 22.886], [-0.66, 4.69, 24.691], [6.341, 8.496, 23.148], [2.529, 4.416, 18.043], [-0.663, 7.13, 24.616], [4.583, 7.085, 22.67], [5.177, 9.617, 14.95], [8.025, 6.751, 20.556], [4.595, 9.614, 22.867], [1.09, 7.089, 22.666], [8.369, 2.806, 19.021], [2.523, 6.103, 16.754], [6.335, 1.872, 24.654], [-0.658, 9.927, 24.682], [-0.66, 1.871, 24.643], [7.82, 1.841, 20.688], [2.842, 8.497, 23.146], [6.335, 7.13, 24.625], [8.025, 1.353, 17.546], [3.102, 8.242, 20.722], [-0.642, 2.746, 21.02], [8.113, 5.445, 18.55], [8.082, 7.086, 22.667], [6.344, 9.926, 24.687], [1.209, 3.197, 19.128], [2.917, 2.987, 21.087], [9.662, 8.496, 20.83], [1.089, 5.838, 24.255], [8.131, 8.192, 18.952], [6.335, 3.243, 23.179], [6.216, 2.959, 21.022], [6.422, 9.515, 19.331], [8.088, 5.837, 24.257], [6.373, 5.726, 20.702], [6.356, 8.292, 21.042], [4.593, 0.575, 24.271], [1.094, 1.833, 22.691], [0.64, 6.779, 16.62], [8.09, 9.615, 22.865], [1.093, 0.576, 24.268], [-0.4, 2.045, 17.337], [1.266, 1.86, 20.647], [2.562, 9.464, 19.302], [9.052, 7.103, 16.539], [9.784, 9.215, 19.111], [5.574, 6.077, 9.661], [3.547, 6.625, 11.837], [9.448, 9.963, 17.357], [4.098, 2.633, 18.572], [4.792, 3.109, 12.126], [6.556, 10.379, 17.444], [6.449, 0.816, 14.669], [6.547, 2.715, 17.36], [4.113, 7.293, 14.211], [9.532, 10.075, 15.216], [0.762, 0.861, 15.108], [0.687, 8.242, 18.408], [4.422, 4.418, 16.897], [7.778, 5.908, 16.828], [6.155, 6.621, 16.416], [1.155, 1.657, 16.626], [8.314, 10.707, 19.456], [3.551, 4.083, 10.547], [5.384, 7.727, 18.818], [4.41, 10.315, 16.868], [3.353, 8.564, 17.391], [0.361, 5.536, 15.122], [5.07, 4.877, 13.152], [0.192, 9.467, 12.88], [3.824, 5.774, 10.248]]}, "run_times": ["melt and quench of 2 cells with the learned potential PET-MAD, 64 runs (170 atoms): 1,964 to 9,350 s each on 4 vCPUs (AMD EPYC, Intel Xeon).", "r²SCAN relaxation, 128 runs (170 atoms): 116 to 1,309 s each on 16 vCPUs (AMD EPYC, Intel Xeon).", "HSE06 single point, 4 runs (170 atoms): 805 to 995 s each on 16 vCPUs (Intel Xeon)."]}